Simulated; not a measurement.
{"formula": "Na4PbSi2Se6", "space_group": "C2", "property": "spin–orbit splittings at the band edges", "method": {"name": "r²SCAN with spin–orbit coupling", "program": "dft", "known_error": "In our tests on 11 semiconductors with no atom heavier than tellurium, r²SCAN's split-off energies were typically 5% under the measured ones (in Carrier and Wei, arXiv:cond-mat/0403409), while its gaps are usually too narrow, and its spin splittings have had only one test against measurement (Sakano et al., arXiv:1205.3005)."}, "notes": ["The bands, and so the gap, were made self-consistent with spin–orbit coupling, with no atom moved.", "Coordinates of k are in the reciprocal axes of the conventional cell.", "The remaining notes are on the crystal's structure and ground state.", "The gap in r²SCAN+rVV10 is typically 20 to 30% too narrow, by our tests.", "With spin–orbit coupling a gap in r²SCAN+rVV10 is usually too narrow, so it needn't be nearer the real one than the gap without."], "values": {"r²SCAN_gap_without_the_coupling_eV": 2.4, "r²SCAN_gap_with_the_coupling_eV": 1.97, "valence_top_at": "near k = (0.14, 0.14, 0.42)", "conduction_bottom_at": "near k = (0.31, 0.99, −0.19)", "valence_spin_splitting_meV": 32, "conduction_spin_splitting_meV": 500}, "structure": {"cell": {"a": 7.034, "b": 12.147, "c": 7.873, "beta": 107.39}, "sites": [["Na", "2a", 0, 0, 0], ["Na", "2a", 0, 0.3206, 0], ["Na", "2a", 0, 0.6498, 0], ["Na", "2b", 0, 0.4893, 0.5], ["Pb", "2b", 0, 0.1585, 0.5], ["Si", "4c", 0.0503, 0.8239, 0.6551], ["Se", "4c", 0.2263, 0.8261, 0.2512], ["Se", "4c", 0.2326, 0.6673, 0.747], ["Se", "4c", 0.2408, 0.9771, 0.7492]], "relaxed_in": "r²SCAN+rVV10", "starting_structure": "a calculated one from the Materials Project"}, "ground_state": {"method": "r²SCAN+rVV10", "program": "dft", "energy_above_hull_meV_per_atom": 0, "magnetic_order": "none"}, "notes_on_the_results": {"notes": ["Without the coupling, neither edge is a threefold level that lies clear of the other bands, so no split-off energy is given.", "Spins at the valence edge: the band's two branches lie 32 meV apart. The edge lies 0.143 Å⁻¹ from the zone-boundary point k = (0, 0, 0.5), where time reversal makes them meet, and 23 meV higher than the band there. The mean of the two branches is higher at the edge too, and without the coupling the edge already lies 0.11 Å⁻¹ from that point. So it has been moved by something besides the splitting, and no linear coefficient describes it. Close to that point the band's branches part by 2αk, with α of 0.13 eV Å roughly across [2 0 3] and next to nothing along it, which doesn't count as the edge's.", "Spins at the conduction edge: the band's two branches lie 504 meV apart, with their spins roughly along [1 0 2]. The edge is a valley away from the k-points at which time reversal makes them meet, so it has no linear coefficient. Of such points the band comes nearest to the edge at the zone-boundary point k = (0, 0, 0.5), 263 meV higher, near which its branches part by 2αk, with α of 0.40 eV Å roughly along [0 0 1], 0.19 along [0 1 0], and 0.06 at right angles to both."]}, "run_times": {"this_property": ["r²SCAN single point, 2 runs (13 atoms): 16 s (30 k-points) and 21 s (135 k-points) on 4 vCPUs.", "r²SCAN single point with band energies, 2 runs (13 atoms, 30 k-points): 8 s (bands at 58 k-points) and 15 s (bands at 78 k-points) on 16 vCPUs.", "r²SCAN single point with band energies (13 atoms, 30 k-points, bands at 10 k-points): 10 s on 4 vCPUs (AMD EPYC).", "r²SCAN+SOC single point with band energies (13 atoms, 30 k-points, with a search for the band edges over many further k-points): 42 s on 16 vCPUs (AMD EPYC).", "Together these used 20 vCPU-minutes."]}}